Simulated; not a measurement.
{"formula": "LaScS2", "space_group": "R3m", "property": "Bader charges", "method": {"name": "r²SCAN, with Bader's analysis of the density", "program": "our DFT code", "known_error": "In our tests on over 100 crystals, our DFT code's and VASP's mean charges of an element differed by 0.01 e in the median, and by about 0.3 e at most, in perchlorates, where our DFT code's match a calculation with all the electrons."}, "notes": ["Sites are numbered by element in the order of the structure's list, and are given only where an element's atoms differ by 0.05 e or more.", "A Bader charge is not an oxidation state: in a salt it's usually smaller, and in an alloy it also counts how the atoms share the space.", "Our own script averages the atoms' charges, and gives any maximum of the density on a bond between two like atoms of a non-metal or metalloid to those atoms.", "Electrons between the atoms, as in an electride, count as an atom's unless the density has a maximum there."], "values": {"mean_charges_e": {"La": 1.29, "Sc": 1.7, "S": -1.5}, "charges_of_unlike_sites_e": {"S1": -1.56, "S2": -1.43}, "mean_basin_volumes_Å3": {"La": 23.9, "Sc": 11.0, "S": 25.9}}, "structure": {"cell": {"a": 3.829, "c": 20.493}, "sites": [["La", "3a", 0, 0, 0], ["Sc", "3a", 0, 0, 0.1763], ["S", "3a", 0, 0, 0.5747], ["S", "3a", 0, 0, 0.767]], "relaxed_in": "r²SCAN", "starting_structure": "a calculated one from the Alexandria database"}, "ground_state": {"method": "r²SCAN", "program": "our DFT code", "energy_above_hull_meV_per_atom": 88, "magnetic_order": "none"}, "run_times": {"this_property": ["Our DFT code, r²SCAN single point with Bader charges (4 atoms, 2,916 k-points): 33 s on 4 vCPUs (Intel Xeon)."]}}